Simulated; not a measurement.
{"formula": "MgFeSn2", "space_group": "Cmcm", "property": "plasma frequency and Fermi velocity", "method": {"name": "r²SCAN", "program": "The DFT code and BoltzTraP2 26.3.1", "known_error": "In our tests on 28 metals, its plasma frequencies missed the measured ones by 13% in the median and were mostly too high, most of all in the magnets Fe and FeSn, at 1.7 and 2.6 times the measured."}, "notes": ["BoltzTraP2 interpolated the bands from 551 irreducible k-points. The sums over the Fermi surface are at 300 K, without spin–orbit coupling. The plasma frequency is Drude's, unscreened. All electrons are taken to have one mean free path λ, which isn't calculated. Correlations that make electrons heavier are left out.", "These are the figures of the magnetic order that is given, and can change much with that order.", "The remaining notes are on the crystal's structure and ground state.", "r²SCAN puts the magnetic metals Cr, Fe and Co too low in energy beside many of their compounds, so one that has been made can seem unstable, most of all where that element is among its competing phases. r²SCAN puts grey tin, the reference for Sn, about 0.1 eV per atom too far below white tin, the metal (against the real difference in Mehl et al., arXiv:2010.07168). So a metal's formation energy can be about 0.1 eV too high for each Sn atom, as our fit to measured intermetallics also finds, with a wide scatter. That changes its energy above the hull only where elemental Sn is a competing phase.", "r²SCAN can give a metal moments that are too large, or that the real one lacks, and can choose the wrong order."], "values": {"plasma_frequency_eV": 2.96, "rms_fermi_velocity_1e5_m_per_s": 3.77, "resistivity_times_mean_free_path_1e-16_ohm_m2": 22.9, "lowest_plasma_frequency_eV": 2.6, "highest_plasma_frequency_eV": 3.32, "resistivity_times_mean_free_path_along_best_axis_1e-16_ohm_m2": 17.7, "resistivity_times_mean_free_path_along_worst_axis_1e-16_ohm_m2": 27.2}, "structure": {"cell": {"a": 3.813, "b": 10.304, "c": 8.178}, "sites": [["Mg", "4c", 0, 0.0615, 0.25], ["Fe", "4c", 0, 0.7782, 0.25], ["Sn", "8f", 0, 0.3589, 0.0433]], "relaxed_in": "r²SCAN", "starting_structure": "a calculated one from the Alexandria database"}, "ground_state": {"method": "r²SCAN", "program": "dft", "energy_above_hull_meV_per_atom": 205, "magnetic_order": "antiferromagnetic"}, "notes_on_the_results": {"notes": ["The plasma frequency is 3.32 eV along a, 2.93 along b and 2.60 along c, with a root mean square of 2.96. On their own k-mesh, these sums have 0.47 states per eV and atom at the Fermi level.", "The resistivity times λ is 17.7 × 10⁻¹⁶ Ω m² along a, 26.3 along b and 27.2 along c, with a harmonic mean of 22.9."]}, "run_times": {"this_property": ["r²SCAN single point with band energies, 5 runs (8 atoms, 600 k-points, spin-polarised): from 36 s to 65 s (both of those: bands at 320 k-points) on 16 vCPUs (Intel Xeon), summing to 4.3 min.", "BoltzTraP2, band interpolation and Boltzmann transport, 3 runs (8 atoms, 10 bands): from 4 s (88 irreducible k-points) to 7 s (551 irreducible k-points) on 4 vCPUs (AMD EPYC), summing to 17 s.", "Together these used 70 vCPU-minutes."]}}